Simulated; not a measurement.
{"formula": "Ca2YBiO6", "space_group": "R-3", "property": "relaxed structure and formation energy", "method": {"name": "r²SCAN", "program": "dft", "known_error": "On oxides and halides in our tests, it missed measured formation enthalpies by 0.07 eV per atom and volumes by 1% on average. Its competing phases and elements may have used one too. Put on one zero, their energies agreed within 0.13 meV per atom in nine of ten, but about one magnetic run in fifty ended in another state."}, "notes": ["A learned potential took the relaxation's first steps, and DFT finished it. No distortion of lower symmetry was looked for, except any that an order of spins or orbitals brings, so the crystal may be unstable against one.", "The values with spin–orbit coupling rest on a further run, with no atom moved. All the others leave it out. In our tests on four compounds of Pb, formation energies lay 0.12 eV per atom below measured enthalpies on average without the coupling, and 0.03 below with it.", "The hull is built from a list of measured and predicted phases of these elements, in the same method. Most of those were relaxed by a learned potential and then loosely by DFT, which in a few left the potential's cell as it was.", "In our tests the cohesive energies of 22 transition metals missed by 0.4 eV per atom on average, and a compound carries its elements' errors in proportion.", "Without spin–orbit coupling, which lowers free atoms of Tl, Pb, Bi and Po, the cohesive energy is too high.", "The formation energy is relative to fcc Ca, hcp Y (ferromagnetic in r²SCAN, unlike the real metal; the moments lower that metal by about 40 meV per Y atom), rhombohedral Bi and O₂ molecules.", "The gap in r²SCAN is typically 20 to 30% too narrow, by our tests."], "structure": {"cell": {"a": 5.853, "c": 14.456}, "sites": [["Ca", "6c", 0, 0, 0.2774], ["Y", "3a", 0, 0, 0], ["Bi", "3b", 0, 0, 0.5], ["O", "18f", 0.0277, 0.4045, 0.2545]], "relaxed_in": "r²SCAN", "before_relaxation": {"source": "a calculated one from the Alexandria database", "space_group": "R-3", "cell": {"a": 5.913, "c": 14.738}, "sites": [["Ca", "6c", 0, 0, 0.2798], ["Y", "3a", 0, 0, 0], ["Bi", "3b", 0, 0, 0.5], ["O", "18f", 0.0272, 0.4022, 0.2554]]}}, "values": {"formation_energy_eV_per_atom": -2.643, "energy_above_hull_meV_per_atom": 18, "cohesive_energy_eV_per_atom": 5.4, "band_gap_eV": 2.91, "gap_is_direct": false, "least_direct_gap_eV": 3.21, "density_g_per_cm3": 5.51, "volume_Å3_per_atom": 14.3, "magnetic_order": "none", "formation_energy_with_spin_orbit_eV_per_atom": -2.597, "band_gap_with_spin_orbit_eV": 2.95, "least_direct_gap_with_spin_orbit_eV": 3.24, "dimensions_of_bonding": 3, "is_polar": false, "nearest_neighbours_Å": {"Bi–O": 2.1, "Y–O": 2.25, "Ca–O": 2.31}, "neighbours": {"Ca": "6 O (3 at 2.31 and 3 at 2.57 Å)", "Y": "6 O at 2.25 Å [YO₆ octahedron, angles 83 to 97°]", "Bi": "6 O at 2.10 Å [BiO₆ octahedron]", "O": "1 Bi at 2.10 Å, 1 Y at 2.25 Å and 2 Ca at 2.31 and 2.57 Å"}, "shortest_distances_of_other_pairs_Å": {"Ca–Bi": 3.22, "Ca–Y": 3.47, "Ca–Ca": 3.75}, "lowest_mixture_of_other_formulas": [{"formula": "Ca4Bi2O9", "space_group": "P2_1/c", "share_of_atoms": 0.75, "formation_energy_eV_per_atom": -2.258, "structure_is_by_analogy": true}, {"formula": "Y2O3", "space_group": "Ia-3", "share_of_atoms": 0.25, "formation_energy_eV_per_atom": -3.871, "structure_is_from": "the Materials Project"}], "energy_above_that_mixture_meV_per_atom": 18}, "notes_on_the_results": {"notes": ["Through its 6 O, Ca shares a face with 1 Bi, edges with 3 Ca and 3 Y, and corners with 3 Bi. Through its 6 O, Y shares edges with 6 Ca, and corners with 6 Bi. Through its 6 O, Bi shares faces with 2 Ca, and corners with 6 Ca and 6 Y.", "Another structure of this formula, one from Alexandria in space group R3, lies 18 meV per atom below the crystal. That structure has a formation energy of −2.662 eV per atom and 14.3 Å³ per atom, and is listed with 10 atoms in its primitive cell. On its own mesh of k-points, that structure's gap is 2.8 eV in r²SCAN.", "No moments survive from a start with parallel spins.", "The band gap is indirect, from the zone-boundary point k = (0.5, 0, 0.5) to Γ. The least direct gap lies at Γ. Here k is in the reciprocal axes of the conventional cell."]}, "run_times": {"relaxation_and_ground_state": ["The learned potential PET-MAD, first guess at the structure, which DFT may not use (10 atoms): 15 s on 4 vCPUs (AMD EPYC).", "r²SCAN single point, 3 runs (10 atoms): from 6 s (50 k-points) to 13 s (320 k-points) on 4 vCPUs (AMD EPYC), summing to 28 s.", "r²SCAN relaxation (10 atoms, 4×4×4 k-mesh, 5 steps): 11 s on 4 vCPUs (AMD EPYC).", "r²SCAN single point with band energies, 2 runs (10 atoms, 4×4×4 k-mesh): 11 s (bands at 47 k-points) and 15 s (bands at 81 k-points) on 4 vCPUs (AMD EPYC).", "r²SCAN+SOC single point with band energies (10 atoms, 50 k-points, bands at 8 k-points): 15 s on 4 vCPUs (AMD EPYC).", "Together these used 6.3 vCPU-minutes."]}}